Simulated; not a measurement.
{"material": "amorphous W₇₀Si₃₀", "nominal_atomic_percent": {"Si": 30, "W": 70}, "how_its_cells_were_made": "The learned potential PET-MAD-S 1.6 cooled 6 melts of about 100 atoms (starting temperature 3000 to 3200 K) at 33 to 35 K/ps, with its pressure corrected to DFT's, to 45% of their starting temperature, and then to 300 K in a few ps. VASP, in r²SCAN at one k-point, without spin, then relaxed each glass's atoms and volume at 0 K. So fast a quench leaves more disorder than a real glass has, and the composition may really crystallise or unmix.", "cells": 5, "density": {"method": "The volume that VASP's r²SCAN gave after the learned potential's quench.", "known_error": "Against 31 measured amorphous metals it was 3% high on average, and its root-mean-square error in a change was 9%.", "g_per_cm3": 15.0}, "resistivity": {"method": "Calculated by the Kubo–Greenwood formula, in r²SCAN without spin, by our plane-wave PAW DFT code, at 500 eV on a shifted 3×3×3 mesh. The formula's delta function is broadened to a half-width of 0.1 eV at 1/e of its height. The cells' conductivities are averaged over the axes and then over the cells. The structure is VASP's relaxed one, with no thermal motion, so the temperature enters only by the Fermi function. Spin–orbit coupling, localisation beyond the cell, and a real sample's impurities, voids and surfaces are left out.", "known_error": "It narrowly missed our bar on 93 measured amorphous metals with under 40% of Mn, Fe and Co. It was about 10% low on average, and the root-mean-square error of the logarithm was 26% (32% among films), against 53% for one constant. By a split made afterwards, the 71 that are based on transition metals give 21% against 28%, with 83% of clearly different pairs in the right order, where our bar is 85%. All ten that measure over 300 µΩ cm came out at 0.4 to 0.7 of that. Only one of the 93 held nitrogen, and none was a boride or phosphide of an early transition metal.", "numerical_tests": "In tests on other cells, a 4×4×4 mesh moved seven resistivities by −2 to +7%. In PBEsol, 200 atoms moved three glasses' by about 1%, and raised a better conductor's by 19%. Our own sum on VASP's matrix elements agreed within 3% in three cells, in r²SCAN and PBEsol.", "cautions": ["Some of these results are doubtful; see the notes after them."], "at_300_k_microohm_cm": 173.0, "its_standard_error_over_the_cells": 4.0, "by_cell_microohm_cm": {"1": 181.0, "2": 178.0, "3": 178.0, "4": 162.0, "5": 168.0}, "at_other_broadenings_microohm_cm": {"0.05 eV": 176.0, "0.2 eV": 172.0, "0.4 eV": 163.0}, "notes_on_the_results": {"cautions": ["In cells 2 and 3, the program found no broadening at which the conductivity is level at 300 K.", "Among the checked alloys that were calculated at 100 to 200 µΩ cm, one constant did as well as this method (22%), so a small difference from another such alloy may not be real."]}}, "thermal_conductivity": {"method": "The electrons' part is from the same Kubo–Greenwood sums, in r²SCAN without spin, by our plane-wave PAW DFT code. The vibrations' part is by the harmonic theory of Allen and Feldman, in r²SCAN without spin, by our plane-wave PAW DFT code. That relaxed the atoms of cells 1 and 2 again, and found the force constants by perturbation theory, at 500 eV and Γ with the levels smeared by 0.2 eV. They were interpolated to 4×4×4 wavevectors, and the theory's delta function was given a standard deviation of 0.51 to 0.52 meV. The structure is frozen at every temperature. Anharmonicity and the long free paths of sound waves are left out.", "known_error": "It failed our check on 17 totals from laboratories, with a root-mean-square error of the logarithm of 44%, against 42% for a guess from one resistivity for all. Without one paper's three Fe–Sn films, whose values are indirect, those are 27 and 39%. By a split made afterwards, the seven non-magnetic ones, all bulk glasses of Zr or Pd, give 9 and 15%, but are too few to judge by. The electrons' part has the resistivity's error. In five non-magnetic glasses the vibrations' part was 0.4 to 0.8 of what the measured total leaves after the Wiedemann–Franz law. Only room temperature was compared.", "total_at_300_k_w_per_m_k": 4.75, "electrons_part_at_300_k_w_per_m_k": 4.24, "their_lorenz_number_v2_per_k2": 2.45e-08, "vibrations_part_at_300_k_w_per_m_k": 0.51, "total_by_temperature_w_per_m_k": {"100 K": 1.83, "150 K": 2.59, "200 K": 3.33, "250 K": 4.04, "300 K": 4.75, "400 K": 6.16, "500 K": 7.6, "600 K": 9.07}}, "thermopower": {"method": "The same Kubo–Greenwood sums, in r²SCAN without spin, by our plane-wave PAW DFT code.", "known_error": "It isn't converged in the mesh or the broadening, and halving or doubling that flipped its sign in about a third of 270 alloys. In three papers' nine glasses, eight of them based on Ca or Ga, its sign was right, and its root-mean-square error was 4 µV/K, against 6 for guessing zero. It didn't follow their changes with composition.", "at_300_k_microvolt_per_k": -1.8, "its_standard_error_over_the_cells": 1.0, "at_other_broadenings_microvolt_per_k": {"0.05 eV": -1.3, "0.2 eV": -1.3}}, "density_of_states": {"method": "Our sums over the same levels, in r²SCAN without spin, by our plane-wave PAW DFT code, each broadened by exp(−x²/s²) with s = 0.15 eV, and counting both spins.", "known_error": "It wasn't checked against measurements. A measured Sommerfeld coefficient is larger than the bare one, by the electrons' coupling to vibrations and spins.", "at_the_fermi_level_per_ev_and_atom": 0.52, "bare_sommerfeld_coefficient_mj_per_k2_and_mole_of_atoms": 1.2, "by_depth_below_the_fermi_level_per_ev_and_atom": {"0.5 eV": 0.57, "1 eV": 0.64, "1.5 eV": 0.74, "2 eV": 0.83, "2.5 eV": 0.9, "3 eV": 0.95, "3.5 eV": 0.9, "4 eV": 0.78, "4.5 eV": 0.68, "5 eV": 0.57, "5.5 eV": 0.48, "6 eV": 0.41, "6.5 eV": 0.36, "7 eV": 0.31, "7.5 eV": 0.19, "8 eV": 0.02}}, "thermodynamics": {"method": "Our harmonic sums over the modes of cells 1 and 2, in r²SCAN without spin, by our plane-wave PAW DFT code, at constant volume and with no part for electrons or spins.", "known_error": "They weren't checked against measurements. They leave out anharmonicity, expansion, the glass transition and the configurational entropy.", "heat_capacity_j_per_g_k": {"100 K": 0.106, "150 K": 0.134, "200 K": 0.15, "250 K": 0.159, "300 K": 0.165, "400 K": 0.172, "500 K": 0.175, "600 K": 0.177}, "vibrational_entropy_at_300_k_j_per_k_and_mole_of_atoms": 32.1, "zero_point_energy_mev_per_atom": 36.9}, "notes_on_the_results": {"remarks": ["One melt gave no relaxation. The relaxation stalled."]}, "run_times": ["r²SCAN ground state and Kubo–Greenwood sums in our DFT code, 5 runs (100 atoms): 150 to 183 s each on 16 vCPUs (AMD EPYC).", "r²SCAN relaxation, perturbation theory and Allen–Feldman sums in our DFT code, 2 runs (100 atoms): 591 to 600 s each on 16 vCPUs (AMD EPYC)."]}